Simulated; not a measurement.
{"formula": "Ce2Pd4In5", "space_group": "P2_1/m", "property": "orbital make-up of the electronic states", "method": {"name": "r²SCAN, with Löwdin's projections of the states", "program": "our DFT code", "known_error": "In our tests on 61 crystals, our DFT code and VASP agreed within 0.05 eV on a centre and 1 point on a share nine times in ten, but another choice of orbitals often changes a share by 10 to 60% of itself, and typically moves a centre by 0.1 eV, or by 0.3 for an early metal's d and 0.7 for a metal's p."}, "notes": ["Our DFT code projects the states on free atoms' orbitals, made orthogonal by Löwdin's method, and our own script averages over energy, so counts and shares are approximate.", "A shell's centre is the mean energy of the middle 80% of its filled states, over all its element's atoms, and its marks are the means around their 10% and 90% points. Its count includes its share of the bonds, so a formally empty shell has one too.", "Energies are from the Fermi level, and states are counted down to −12 eV, or −17 for Ce 5d, In 5s and In 5p. A shell may have gaps between its marks, so its centre is a mean and needn't be a level. Weight in a distant band can pull a mark far out, and the centre too.", "Densities of states are of both spins, and are converged to about 5%, except beside narrow peaks and in dips. Those at the Fermi level are averaged over about 0.1 eV, so beside a steep edge they take in its tail.", "The rest of the states lies in shells that aren't named, such as most elements' outer s, or in no orbital, as between the atoms. Most metals' empty p shells aren't projected on, so their neighbours' counts and shares take in part of that weight.", "The d shell of Ce is wide enough to take in part of the neighbours' states, so its weight in the filled states and at the Fermi level can be too high.", "These states are calculated without spin–orbit coupling, which would split Ce 4f and In 5p.", "The remaining notes are on the crystal's structure and ground state.", "r²SCAN leaves the 4f electron of trivalent Ce at the Fermi level, which can make an insulator a metal. A partly filled 4f shell has several states in r²SCAN, and a calculation can end in one that is up to 0.1 eV per atom above the lowest.", "r²SCAN can give a metal moments that are too large, or that the real one lacks, and can choose the wrong order."], "structure": {"cell": {"a": 9.652, "b": 4.662, "c": 10.687, "beta": 103.47}, "sites": [["Ce", "2e", 0.1764, 0.25, 0.2011], ["Ce", "2e", 0.2684, 0.25, 0.6114], ["Pd", "2e", 0.3787, 0.25, -0.0005], ["Pd", "2e", 0.4831, 0.25, 0.3125], ["Pd", "2e", 0.8712, 0.25, 0.9876], ["Pd", "2e", 0.9328, 0.25, 0.3192], ["In", "2e", 0.0936, 0.25, 0.8608], ["In", "2e", 0.5815, 0.25, 0.8502], ["In", "2e", 0.6099, 0.25, 0.5741], ["In", "2e", 0.6704, 0.25, 0.1511], ["In", "2e", 0.9197, 0.25, 0.5804]], "relaxed_in": "r²SCAN", "starting_structure": "a calculated one from the Materials Project"}, "values": {"filled_shells": {"Ce 5d": {"electrons_per_atom": 2.1, "centre_eV": -2.65, "lower_mark_eV": -6.3, "upper_mark_eV": -0.3}, "Ce 4f": {"electrons_per_atom": 1.2, "centre_eV": -0.45, "lower_mark_eV": -1.9, "upper_mark_eV": -0.2}, "Pd 4d": {"electrons_per_atom": 9.3, "centre_eV": -3.39, "lower_mark_eV": -4.5, "upper_mark_eV": -2.2}, "In 5s": {"electrons_per_atom": 1.1, "centre_eV": -6.17, "lower_mark_eV": -8.2, "upper_mark_eV": -1.9}, "In 5p": {"electrons_per_atom": 2.1, "centre_eV": -3.04, "lower_mark_eV": -6.6, "upper_mark_eV": -0.6}}, "states_at_the_fermi_level_per_eV_per_atom": 0.49, "mean_states_per_eV_per_atom_in_ranges_from_the_fermi_level": {"−1.5 to 0 eV": 0.56, "−0.3 to 0 eV": 0.63, "0 to 0.3 eV": 0.56, "0 to 1.5 eV": 1.31}, "shares_at_the_fermi_level_percent": {"In 5p": 33, "Ce 5d": 28, "Ce 4f": 13, "Pd 4d": 13, "In 5s": 6, "the rest": 7}, "states_at_the_fermi_level_per_eV_per_atom_of_its_element": {"Ce 5d": 0.76, "Ce 4f": 0.36, "Pd 4d": 0.17, "In 5s": 0.061, "In 5p": 0.35}}, "ground_state": {"method": "r²SCAN", "program": "our DFT code", "energy_above_hull_meV_per_atom": 11, "magnetic_order": "antiferromagnetic"}, "notes_on_the_results": {"notes": ["Within 1.5 eV of the Fermi level the density of states, per eV and atom and averaged over about 0.1 eV, is highest (3.46) at the upper end of that range. Within 1.5 eV of the Fermi level it is lowest (0.43) at −0.85 eV."]}, "run_times": {"this_property": ["Our DFT code, r²SCAN single point with density of states (44 atoms, 4×4×4 k-mesh, 7×7×7 k-mesh for the density of states, spin-polarised): 71 min on 32 vCPUs (Intel Xeon)."]}}